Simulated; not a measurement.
{"formula": "Nb2Mn3Ir", "space_group": "C2", "property": "orbital make-up of the electronic states", "method": {"name": "r²SCAN, with Löwdin's projections of the states", "program": "our DFT code", "known_error": "In our tests on 61 crystals, our DFT code and VASP agreed within 0.05 eV on a centre and 1 point on a share nine times in ten, but another choice of orbitals often changes a share by 10 to 60% of itself, and typically moves a centre by 0.1 eV, or by 0.3 for an early metal's d and 0.7 for a metal's p."}, "notes": ["Our DFT code projects the states on free atoms' orbitals, made orthogonal by Löwdin's method, and our own script averages over energy, so counts and shares are approximate.", "A shell's centre is the mean energy of the middle 80% of its filled states, over all its element's atoms, and its marks are the means around their 10% and 90% points. Its count includes its share of the bonds, so a formally empty shell has one too.", "Energies are from the Fermi level, and states are counted down to −12 eV, or −17 for Nb 4d. A shell may have gaps between its marks, so its centre is a mean and needn't be a level. Weight in a distant band can pull a mark far out, and the centre too.", "Densities of states are of both spins, and are converged to about 5%, except beside narrow peaks and in dips. Those at the Fermi level are averaged over about 0.1 eV, so beside a steep edge they take in its tail.", "The rest of the states lies in shells that aren't named, such as most elements' outer s, or in no orbital, as between the atoms. Most metals' empty p shells aren't projected on, so their neighbours' counts and shares take in part of that weight.", "These states are calculated without spin–orbit coupling, which would split Ir 5d.", "The remaining notes are on the crystal's structure and ground state.", "A non-collinear magnetic order, of which none was calculated, may be lower.", "r²SCAN can give a metal moments that are too large, or that the real one lacks, and can choose the wrong order.", "r²SCAN's large moments on Mn made several metals' volumes over 5% too large in our tests."], "values": {"filled_shells": {"Nb 4d": {"electrons_per_atom": 4.3, "centre_eV": -2.06, "lower_mark_eV": -4.7, "upper_mark_eV": -0.3}, "Mn 3d": {"electrons_per_atom": 5.6, "centre_eV": -2.84, "lower_mark_eV": -4.7, "upper_mark_eV": -0.8}, "Ir 5d": {"electrons_per_atom": 7.9, "centre_eV": -3.68, "lower_mark_eV": -5.1, "upper_mark_eV": -1.5}}, "states_at_the_fermi_level_per_eV_per_atom": 0.91, "mean_states_per_eV_per_atom_in_ranges_from_the_fermi_level": {"−1.5 to 0 eV": 1.0, "−0.3 to 0 eV": 1.11, "0 to 0.3 eV": 0.83, "0 to 1.5 eV": 0.93}, "shares_at_the_fermi_level_percent": {"Nb 4d": 45, "Mn 3d": 34, "Ir 5d": 7, "the rest": 13}, "states_at_the_fermi_level_per_eV_per_atom_of_its_element": {"Nb 4d": 1.23, "Mn 3d": 0.63, "Ir 5d": 0.38}}, "structure": {"cell": {"a": 8.683, "b": 4.967, "c": 5.067, "beta": 124.52}, "sites": [["Nb", "4c", 0.1226, 0, 0.3719], ["Mn", "2a", 0, 0.507, 0], ["Mn", "4c", 0.2438, 0.2713, 0.0005], ["Ir", "2b", 0, 0.5237, 0.5]], "relaxed_in": "r²SCAN", "starting_structure": "a calculated one from the Alexandria database"}, "ground_state": {"method": "r²SCAN", "program": "our DFT code", "energy_above_hull_meV_per_atom": 29, "magnetic_order": "antiferromagnetic"}, "notes_on_the_results": {"notes": ["Within 1.5 eV of the Fermi level the density of states, per eV and atom and averaged over about 0.1 eV, is highest (1.31) at +1.25 eV. Within 1.5 eV of the Fermi level it is lowest (0.66) at +0.60 eV.", "The remaining notes are on the crystal's structure and ground state.", "The crystal's relaxation began in space group C2/m with 6 atoms in the primitive cell, and didn't keep that symmetry.", "Another structure of this formula, one from Alexandria in space group P6_3/mmc, lies 24 meV per atom below the crystal.", "The starting and relaxed structures are both distorted forms of one more symmetric crystal, but about different axes of it. The given structure, and any values by direction, are those of one domain of that distortion. A mixture of domains, or warmth, could average the distortion out."]}, "run_times": {"this_property": ["Our DFT code, r²SCAN single point with density of states (12 atoms, 360 k-points, 1,920-point k-mesh for the density of states, spin-polarised): 8.5 min on 16 vCPUs (Intel Xeon)."]}}